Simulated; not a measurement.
{"formula": "CuFe5O8", "space_group": "F-43m", "property": "lattice thermal conductivity", "of": {"temperature_K": 600}, "method": {"name": "the phonons' Boltzmann equation with three-phonon, four-phonon and isotope scattering but none by spins, and wave-like tunnelling between branches, on forces from r²SCAN+U", "program": "The DFT code, phono3py 4.13 and FourPhonon 1.3, with our own scripts for the force constants", "known_error": "In our test of r²SCAN near 300 K on 7 crystals with such strongly damped phonons, it was typically a factor of 1.4 from the measured value, and mostly too low. None of those was a metal or a magnet, or held hydrogen."}, "notes": ["The crystal is taken as perfectly ordered, and any mixing of its elements on one kind of site, as in a solid solution, would usually lower the conductivity, and greatly if their masses differ widely.", "The conductivity is a mean over directions, for the perfect lattice as it is at 0 K, whether or not that survives to this temperature.", "The force constants were fitted to the forces in 56 randomly displaced supercells, without the long-range forces of Born charges, for which the crystal's gap in r²SCAN+U is too narrow.", "The forces are those of the ferrimagnetic state that was calculated, at 0 K. Heat that the spins carry is left out, and so is their scattering of phonons. That scattering would lower the lattice's part, above all where the spins are disordered. In our test at 300 K, MnF₂, MnO and MnTe, and NiO and Fe₂O₃ with a U, came out at 0.7 to 1.4 times their measured conductivities, but Cr₂O₃ at 3.4 times.", "The strongest bonds set the cubic forces' share, which says little of a loosely held atom.", "The carriers' medians are weighted by the heat that each mode carries, and that of the free path needn't be the product of the other two. These medians follow whichever modes still carry the heat, so more scattering can raise them.", "Branches are counted from the lowest at each wavevector.", "The phonons' mesh has 729 wavevectors, and a listed mode's share of the heat is that of all its equivalent wavevectors together. The modes nearest Γ also stand for the longer waves that the mesh misses, so their shares, and those of the lowest frequencies, depend on the mesh. The four-phonon rates are sampled at random, so the lifetime and share of a mode that is scattered mostly that way can be far off.", "Tunnelling between branches is in the conductivity, and is left out of the shares of the heat and of the medians.", "An element's sites are numbered in the order in which the structure lists them.", "The heat capacity and the diffusivity too are the vibrations' alone.", "Wavevectors q are in the reciprocal axes of the conventional cell.", "The remaining notes are on the crystal's structure and ground state.", "r²SCAN binds monovalent Cu in oxides too weakly against divalent Cu and the metal, by about 0.1 eV for each Cu atom in our test against measurement. So it makes Cu₂O unstable against CuO and Cu, though the real one is stable.", "r²SCAN+U can choose the wrong magnetic order, or give one to a crystal that really has none."], "caution": "Some of these results are doubtful; see the notes after them.", "values": {"conductivity_W_per_m_K": 4.2, "isotopically_pure_conductivity_W_per_m_K": 4.2, "conductivity_in_100_nm_grains_W_per_m_K": 2.9, "frequency_below_which_heat_is_carried_in_100_nm_grains_cm-1": {"50%": 70, "90%": 262}, "percent_of_heat_by_the_lowest_three_branches_in_100_nm_grains": 73, "lattice_thermal_diffusivity_mm2_per_s": 1.1, "isochoric_heat_capacity_MJ_per_m3_K": 3.62, "heat_carriers": {"median_free_path_nm": 36, "median_speed_km_per_s": 3.3, "median_lifetime_ps": 9.9, "percent_of_heat_capacity_that_carries_half_the_heat": 0.36}, "frequency_below_which_heat_is_carried_cm-1": {"50%": 55, "90%": 205}, "percent_of_heat_by_frequency_cm-1": {"0 to 50": 29, "50 to 100": 51, "100 to 150": 4, "150 to 200": 5, "200 to 250": 4, "250 to 300": 2, "300 to 350": 1, "over 350": 4}, "percent_of_heat_by_branch": {"1": 26, "2": 31, "3": 26, "4": 1, "5": 1, "6": 1, "7 to 42": 16}, "modes_that_carry_the_most_heat": [{"branch": 3, "at": "q = (1/9, 1/9, 1/9)", "equivalent_wavevectors": 8, "frequency_cm-1": 55, "speed_km_per_s": 7.1, "lifetime_ps": 17, "percent_of_heat": 13.3}, {"branch": 2, "at": "q = (1/9, 1/9, 1/9)", "equivalent_wavevectors": 8, "frequency_cm-1": 26, "speed_km_per_s": 3.3, "lifetime_ps": 35, "percent_of_heat": 5.9}, {"branch": 1, "at": "q = (1/9, 1/9, 1/9)", "equivalent_wavevectors": 8, "frequency_cm-1": 26, "speed_km_per_s": 3.3, "lifetime_ps": 35, "percent_of_heat": 5.9}, {"branch": 1, "at": "q = (2/9, 0, 0)", "equivalent_wavevectors": 6, "frequency_cm-1": 33, "speed_km_per_s": 3.6, "lifetime_ps": 34, "percent_of_heat": 4.7}, {"branch": 2, "at": "q = (2/9, 0, 0)", "equivalent_wavevectors": 6, "frequency_cm-1": 33, "speed_km_per_s": 3.6, "lifetime_ps": 34, "percent_of_heat": 4.7}, {"branch": 3, "at": "q = (2/9, 0, 0)", "equivalent_wavevectors": 6, "frequency_cm-1": 61, "speed_km_per_s": 6.7, "lifetime_ps": 9.5, "percent_of_heat": 4.6}, {"branch": 2, "at": "q = (2/9, 2/9, 0)", "equivalent_wavevectors": 12, "frequency_cm-1": 47, "speed_km_per_s": 3.6, "lifetime_ps": 19, "percent_of_heat": 4.5}, {"branch": 1, "at": "q = (1/3, 1/9, 1/9)", "equivalent_wavevectors": 24, "frequency_cm-1": 51, "speed_km_per_s": 3.4, "lifetime_ps": 12, "percent_of_heat": 4.4}], "heat_capacity_weighted_anharmonic_linewidth_percent_of_frequency": 5.1, "cubic_forces_at_classical_thermal_displacements_percent_of_harmonic": 25, "four_phonon_percent_of_heat_carrying_phonons_scattering": 16, "tunnelling_percent_of_conductivity": 14}, "structure": {"cell": {"a": 8.433}, "sites": [["Cu", "4a", 0, 0, 0], ["Fe", "4c", 0.25, 0.25, 0.25], ["Fe", "16e", 0.6276, 0.6276, 0.6276], ["O", "16e", 0.3813, 0.3813, 0.3813], ["O", "16e", 0.8644, 0.8644, 0.8644]], "relaxed_in": "r²SCAN+U (U = 2.5 eV on Fe)", "starting_structure": "a calculated one from the Alexandria database"}, "ground_state": {"method": "r²SCAN+U", "program": "dft", "energy_above_hull_meV_per_atom": 56, "magnetic_order": "ferrimagnetic"}, "notes_on_the_results": {"notes": ["The conductivity would be 17% higher without four-phonon scattering, and unchanged in the relaxation-time approximation.", "Our own correction for the longest sound waves, which phono3py's mesh samples poorly, gives 16% of the conductivity.", "The grains' walls are taken to scatter every phonon. The conductivity in grains includes 0.57 W/(m K) of tunnelling, which was calculated again with the walls' scattering added to the modes' widths.", "Tunnelling isn't calculated again for the mean values without four-phonon scattering and with one isotope of each element, but is held at 0.57 W/(m K).", "By the fitted force constants, the lowest optical mode at Γ is 116 cm⁻¹, with 90% of its kinetic energy on Fe (90% on Fe2); and the lowest mode of the waves that double the cell, at L, is 82 cm⁻¹, moving the atoms mostly across the wavevector, with 55% of its kinetic energy on Fe (50% on Fe2), 26% on Cu and 19% on O (12% on O2). A mode can be low because its atoms are heavy, so these shares needn't show which atom is held most loosely.", "At 600 K its phonons are strongly damped. Heat then also shifts their frequencies, which is left out, and can change the value by a third or more.", "A separate calculation of its harmonic spectrum, by frozen waves, found no imaginary mode at its own wavevectors.", "The remaining notes are on the crystal's structure and ground state.", "Learned potentials relaxed some other structures of this formula and put them higher, and DFT didn't calculate them, so one may still be lower.", "The crystal has moments on Cu, which has no U, and in our tests on such compounds so narrow a gap in r²SCAN+U was typically a seventh of HSE06's."]}, "run_times": {"this_property": ["Drawing of randomly displaced supercells: 1 s on 4 vCPUs (AMD EPYC).", "r²SCAN+U single point, 60 runs (spin-polarised): from 35 s (42 atoms, 36 k-points) to 4.2 min (70 atoms, 72 k-points) on 16 vCPUs (AMD EPYC), summing to 84 min.", "phono3py and FourPhonon, phonon Boltzmann transport with three-phonon scattering and randomly sampled four-phonon processes, after a fit of force constants to given forces (14 atoms, 729 three-phonon q-points): 1.9 min on 16 vCPUs (AMD EPYC).", "Together these used 23 vCPU-hours."]}}